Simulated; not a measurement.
{"material": "amorphous Zn₆₆In₁₇W₁₇ oxide", "family": "amorphous oxide semiconductors", "design": {"base": "Zn", "second": "In", "second_percent": 17, "third": "W", "third_percent": 17, "fourth": null, "fourth_percent": 0}, "nominal_atomic_percent": {"In": 7.01, "O": 58.76, "W": 7.01, "Zn": 27.22}, "method": "One cell of this glass, which learned potentials quenched from the melt and DFT then relaxed. One cell's values scatter about the glass's. Springs kept the hot anions from pairing. So fast a quench leaves more disorder than a real glass has, and the composition may really crystallise or unmix. VASP then calculated the cells in r²SCAN+rVV10 at one k-point, without spin. A cell counts as relaxed if no force is over 0.15 eV/Å. A learned potential proposes how the ions follow a strain or a field, and directions in which it slides are pinned. That can leave one cell's modulus a fifth too high. The moduli are Voigt's averages, an upper bound. Neighbours are counted within 1.32 times the cation's usual distance to its three nearest anions, and their means are over the cations. The mean bond length averages each kind of bond's median. The formation energy is from the elements' crystals and molecules, whose runs had their own cutoff and k-meshes, with no correction. The electrons' responses are plain r²SCAN's. ε∞ is from our DFT code, by perturbation theory on a 3×3×3 mesh, with the cells as VASP had relaxed them. The ions' part of κ is VASP's, with Born charges from a finite field at one k-point. The spectrum is VASP's, of independent electrons on a 3×3×3 mesh, with the empty bands raised by HSE06's shift. Tauc's line is fitted where α is 30,000 to 200,000 per cm, and no gap is given where it ends well below the cells' lowest transitions. The index is at 633 nm, from our DFT code's ε∞, with that spectrum's dispersion.", "check_against_measurements": {"summary": "Against measurements on dense films and bulk glasses of oxides and oxynitrides, this method's mean error, and its root-mean-square error in a change, were: density 1% low and 5% (45 cases); Young's modulus 18% low and 21% (29 cases); index 1% high and 3% (34 cases); dielectric constant κ 3% low and 37% (76 cases); Tauc gap 13% low and 23% (31 cases, and 1 with no value). Over amorphous materials of all sorts, they were 1% high and 2% for 50 bond lengths, and 1% high and 13% for 53 coordination numbers. No formation energy or thermal conductivity was compared. Those cases had ε∞ from VASP's finite field at one k-point, so the index and κ with our DFT code's ε∞ haven't been compared with measurements.", "properties": {"density": {"bar": "met", "least_change_taken_as_resolved": "12%"}, "Young's modulus": {"bar": "missed, with an error in a change of 21% (23% among films), against a bar of 11% and 64% for predicting no change", "least_change_taken_as_resolved": "26%"}, "refractive index": {"bar": "missed, with an error in a change of 4.1% among films, against a bar of 3.5% and 19% for predicting no change", "least_change_taken_as_resolved": "7%"}, "dielectric constant κ": {"bar": "missed, with an error in a change of 37% (45% among films), against a bar of 15% and 90% for predicting no change", "least_change_taken_as_resolved": "57%"}, "mean bond length": {"bar": "missed, with an error in a change of 2.7% among films, against a bar of 2% and 22% for predicting no change", "least_change_taken_as_resolved": "4%"}, "mean coordination number": {"bar": "missed, with an error in a change of 13% (15% among films), against a bar of 10% and 69% for predicting no change", "least_change_taken_as_resolved": "17%"}}}, "atoms_in_the_cell": {"In": 6, "O": 57, "W": 7, "Zn": 27}, "density_g_per_cm3": 6.12, "youngs_modulus_gpa": 75.134, "mean_coordination": 4.6, "mean_bond_length_angstrom": 1.981, "formation_energy_ev_per_atom": -1.799, "static_dielectric_constant": 13.252, "refractive_index": 2.048, "tauc_gap_ev": 3.228, "bulk_modulus_gpa": 83.089, "shear_modulus_gpa": 27.842, "electronic_dielectric_constant": 4.007, "hse06_gap_between_levels_at_gamma_ev": 3.146, "failures": [], "structure_from_the_learned_potential": {"cubic_cell_side_angstrom": 10.843, "positions_angstrom": {"In": [[7.849, 9.894, 6.542], [9.603, 4.516, 7.614], [8.995, 3.052, 2.282], [2.248, 6.937, 5.348], [7.162, 8.471, 3.553], [4.63, 10.384, 4.78]], "O": [[6.164, 0.304, 7.286], [1.784, 4.191, 3.361], [7.309, 7.953, 7.143], [3.441, 10.72, 6.407], [6.068, 9.03, 5.338], [2.283, 7.261, 3.262], [0.02, 4.446, 9.47], [8.66, 5.292, 5.885], [2.995, 8.519, 0.892], [8.675, 0.825, 7.361], [1.445, 6.523, 9.259], [1.188, 0.493, 7.632], [0.233, 9.759, 2.264], [4.699, 8.608, 8.04], [9.845, 6.553, 8.18], [5.24, 2.826, 7.786], [5.475, 6.843, 10.624], [3.435, 4.778, 8.715], [5.251, 4.025, 4.917], [3.61, 0.404, 9.671], [5.552, 5.888, 7.608], [5.41, 0.418, 0.767], [9.032, 3.817, 0.367], [10.659, 0.421, 5.359], [5.968, 0.897, 3.863], [7.006, 1.528, 9.598], [1.643, 9.614, 4.832], [8.405, 9.924, 4.462], [0.362, 8.827, 9.709], [9.906, 7.764, 3.927], [2.426, 5.179, 0.571], [0.305, 5.936, 5.295], [8.668, 2.076, 4.017], [9.869, 9.217, 7.421], [8.203, 8.524, 1.673], [7.41, 2.648, 6.153], [2.119, 1.841, 5.052], [3.765, 2.566, 1.574], [6.941, 9.257, 10.151], [5.539, 3.739, 10.535], [4.346, 7.266, 5.542], [2.795, 4.927, 5.832], [1.941, 2.91, 9.959], [7.622, 6.53, 3.95], [8.16, 6.655, 10.655], [7.991, 3.534, 8.455], [3.639, 10.373, 2.989], [8.509, 0.806, 1.459], [0.155, 6.691, 1.066], [0.17, 2.272, 1.617], [5.785, 8.175, 1.954], [1.493, 7.957, 7.023], [9.792, 4.906, 3.133], [4.634, 5.535, 2.636], [10.777, 0.831, 10.077], [6.874, 3.666, 2.571], [10.704, 3.221, 6.483]], "W": [[6.912, 7.824, 0.354], [9.5, 6.03, 4.485], [6.847, 2.044, 7.749], [0.111, 7.946, 8.154], [1.975, 4.775, 9.748], [5.539, 7.575, 6.9], [1.607, 0.344, 5.84]], "Zn": [[5.189, 5.323, 9.481], [10.143, 0.217, 8.382], [10.045, 8.133, 1.881], [4.079, 9.97, 0.433], [1.821, 1.021, 9.43], [9.436, 1.951, 5.772], [6.628, 2.711, 4.361], [3.602, 4.509, 3.99], [1.934, 2.796, 2.006], [10.606, 2.732, 10.521], [2.096, 9.232, 2.795], [10.435, 0.385, 1.183], [5.177, 4.016, 1.573], [1.533, 7.725, 0.02], [1.269, 5.775, 2.401], [10.381, 9.719, 4.178], [1.233, 3.831, 5.314], [4.667, 1.113, 2.428], [9.773, 5.607, 10.81], [7.237, 0.214, 0.161], [6.276, 5.246, 3.744], [4.457, 4.342, 6.709], [7.849, 0.499, 3.248], [4.619, 1.951, 10.501], [7.425, 3.38, 10.338], [4.012, 7.216, 2.002], [4.439, 10.596, 8.068]]}}, "structure_relaxed_by_dft": {"cubic_cell_side_angstrom": 10.808, "positions_angstrom": {"In": [[7.834, 9.856, 6.534], [9.557, 4.507, 7.584], [8.97, 3.046, 2.268], [2.209, 6.956, 5.335], [7.139, 8.454, 3.532], [4.616, 10.326, 4.778]], "O": [[6.143, 0.294, 7.233], [1.774, 4.156, 3.36], [7.291, 7.93, 7.144], [3.437, 10.667, 6.404], [6.052, 8.962, 5.324], [2.265, 7.225, 3.243], [0.024, 4.409, 9.416], [8.603, 5.235, 5.852], [2.991, 8.496, 0.889], [8.639, 0.834, 7.337], [1.409, 6.507, 9.241], [1.174, 0.484, 7.616], [0.239, 9.722, 2.263], [4.679, 8.56, 8.038], [9.775, 6.535, 8.166], [5.184, 2.794, 7.74], [5.437, 6.859, 10.562], [3.414, 4.79, 8.659], [5.235, 4.014, 4.888], [3.606, 0.391, 9.661], [5.549, 5.853, 7.543], [5.427, 0.42, 0.772], [9.001, 3.811, 0.36], [10.651, 0.427, 5.304], [5.955, 0.874, 3.872], [6.965, 1.529, 9.566], [1.662, 9.552, 4.833], [8.374, 9.893, 4.457], [0.321, 8.807, 9.731], [9.877, 7.737, 3.916], [2.417, 5.147, 0.584], [0.286, 5.928, 5.317], [8.644, 2.084, 4.01], [9.827, 9.196, 7.41], [8.175, 8.528, 1.661], [7.39, 2.662, 6.136], [2.151, 1.851, 5.068], [3.756, 2.549, 1.558], [6.967, 9.241, 10.076], [5.5, 3.751, 10.477], [4.293, 7.278, 5.518], [2.778, 4.939, 5.811], [1.962, 2.895, 9.909], [7.6, 6.515, 3.927], [8.13, 6.621, 10.633], [7.955, 3.526, 8.434], [3.648, 10.332, 2.97], [8.498, 0.831, 1.454], [0.148, 6.657, 1.062], [0.17, 2.268, 1.608], [5.77, 8.163, 1.928], [1.483, 7.939, 7.041], [9.786, 4.887, 3.109], [4.624, 5.524, 2.621], [10.745, 0.821, 10.053], [6.852, 3.646, 2.538], [10.689, 3.201, 6.497]], "W": [[6.892, 7.814, 0.333], [9.46, 6.003, 4.471], [6.815, 2.042, 7.72], [0.096, 7.92, 8.169], [1.967, 4.755, 9.712], [5.52, 7.557, 6.863], [1.62, 0.341, 5.838]], "Zn": [[5.17, 5.338, 9.421], [10.091, 0.221, 8.369], [10.01, 8.102, 1.864], [4.093, 9.937, 0.465], [1.821, 1.001, 9.406], [9.422, 1.95, 5.749], [6.604, 2.699, 4.349], [3.582, 4.52, 3.984], [1.933, 2.78, 1.994], [10.556, 2.718, 10.471], [2.095, 9.201, 2.788], [10.42, 0.374, 1.185], [5.138, 4.012, 1.55], [1.527, 7.704, 0.041], [1.261, 5.73, 2.385], [10.353, 9.666, 4.174], [1.241, 3.805, 5.311], [4.674, 1.121, 2.425], [9.75, 5.589, 10.757], [7.247, 0.211, 0.149], [6.265, 5.227, 3.715], [4.426, 4.325, 6.686], [7.832, 0.499, 3.237], [4.616, 1.948, 10.457], [7.382, 3.395, 10.316], [3.994, 7.196, 1.993], [4.446, 10.547, 8.07]]}}, "run_times": ["r²SCAN response to a field in our DFT code, 4 runs (97 to 104 atoms): 28 to 32 s each on one H100."]}